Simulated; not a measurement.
{"formula": "V2RhC", "space_group": "R-3m", "property": "optical response and colour of a metal", "method": {"name": "r²SCAN", "program": "dft", "known_error": "In our tests on 21 metals, its reflectance near 633 nm missed the measured one by 4 percentage points in the median, but by 19 to 28 in copper, TiN and AuAl₂, and in an earlier test by 38 in VN."}, "notes": ["The spectrum is that of independent particles, without local fields or spin–orbit coupling. The free electrons' damping isn't calculated, but taken as 0.1 eV. The transitions between bands are smeared by 0.1 eV, and their lifetimes, which would smooth peaks and dips, are left out.", "A reflectance is a flat surface's at normal incidence, and the colour is that of its mirror reflection in daylight. They and ε are means over polarisations. The film is free-standing and has that mean ε, and the sunlight is AM1.5G. The sphere is far smaller than the wavelength, and a value for a range is a mean over photon energy.", "The lowest plasmon is taken as the first energy at which ε₁ rises through zero with an ε₂ under 2, or under 5 if that zero is sharp. The strongest peak of energy loss can lie far higher. Over 8 eV ε₁ often grazes zero, so the plasmon can be many eV wide, and another zero could have counted. Its energy hasn't been tested against measurement."], "values": {"unscreened_plasma_energy_of_free_electrons_eV": 5.19, "least_unscreened_plasma_energy_over_polarisations_eV": 2.86, "polarisation_of_plasmon_and_onset": "across c", "lowest_plasmon_eV": 11.57, "interband_onset_eV": null, "reflectance_percent": {"450 nm": 60, "550 nm": 61, "633 nm": 64, "650 nm": 65}, "permittivity_at_633_nm": {"ε1": -7.1, "ε2": 27}, "interband_ε2": {"0.5 eV": 69, "0.75 eV": 57, "1 eV": 43, "1.25 eV": 49, "1.5 eV": 41, "2 eV": 26, "3 eV": 19, "5 eV": 13}, "plasmonic_quality_−ε1/ε2_at_633_nm": 0.26, "colour_CIELAB": {"L*": 83, "a*": 1, "b*": 1, "C*": 2}, "sunlight_absorbed_by_an_opaque_piece_percent": 34, "daylight_through_a_10_nm_film_percent": 16, "width_of_hyperbolic_range_eV": 0.0, "absorption_of_a_small_sphere_in_water_um2_per_um3": {"400 to 700 nm": 11, "700 to 1350 nm": 3.2}, "mean_interband_ε2_from_800_to_2500_nm": 50}, "structure": {"cell": {"a": 2.848, "c": 19.445}, "sites": [["V", "6c", 0, 0, 0.2248], ["Rh", "3a", 0, 0, 0], ["C", "3b", 0, 0, 0.5]], "relaxed_in": "r²SCAN", "starting_structure": "a calculated one from the Alexandria database"}, "ground_state": {"method": "r²SCAN", "program": "dft", "energy_above_hull_meV_per_atom": 25, "magnetic_order": "none"}, "notes_on_the_results": {"notes": ["The free electrons' plasma energy is 5.19 eV (6.0 across c and 2.9 along c). The plasmon is given for light polarised across c, where the crystal conducts best. With the transitions between bands, the lowest plasmon lies at 11.57 eV, where that polarisation's ε₁ rises through zero and ε₂, with the free electrons' part, is 1.4.", "For light polarised across c, the ε₂ of the transitions between bands is already over 1 at 0.3 eV, the lowest energy that is looked at, so no onset is given. A clear window, in which it stays under 1 just above the plasmon, is looked for only where the plasmon lies under 5 eV.", "At 633 nm, depending on the polarisation, it reflects 66% across c and 59% along c, a contrast of 7 points.", "The absorption of a small sphere of it in water has no strong, clear peak between 0.5 and 5 eV, but rises to 48 μm² per μm³ by 5 eV. The sphere's plasmon needs ε₁ near −3.5 and a small ε₂.", "From 0.33 eV to 1.38 eV, ε₁ is negative for one polarisation and positive for another, and that is the widest of several such stretches. But to count as hyperbolic it has to be larger in size than ε₂ in both, and no such range is 0.05 eV wide. Within that stretch it comes nearest at 0.62 eV, where ε is −71 + 75i across c and 34 + 62i along c."]}, "run_times": {"this_property": ["r²SCAN single point with independent-particle optics (4 atoms, 1,350 k-points, 57 bands, k·p interpolation between the k-points): 60 s on 4 vCPUs (Intel Xeon)."]}}